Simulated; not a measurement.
{"material": "Pb on N-terminated diamond(001)", "family": "contacts to diamond", "design": {"semiconductor": "diamond", "face": "(001)", "contact": "Pb", "termination": "N"}, "name": "Pb on N-terminated diamond(001)", "semiconductor": "diamond", "semiconductor_face": "(001)", "contact": "Pb", "contact_structure": "fcc", "contact_space_group": "Fm-3m", "spin": "none, so any magnetic order is left out", "terminating_element": "N", "segregated_element": null, "method": "Periodic cells of alternating semiconductor and contact, each with two interfaces and its own orientation of the contact, which takes the strain. The learned potential PET-MAD chose each cell's endings and arrangement. Our DFT code then relaxed all but the semiconductor's middle in r²SCAN (PAW, 480 eV). A barrier joins r²SCAN's Fermi level to the bulk's HSE06 band edges through the electrostatic potential in that middle, with spin–orbit coupling in the valence edge. It and the interface energy are means of the cell's two interfaces. The interface energy is against the bulk semiconductor and the strained contact, whose strain energy is the learned potential's, at the chemical potentials given, which are in the middle of any range that is left free, and against the pure element for any added atoms. That with no reservoir has each cell at the potentials that favour it least, of those that the two crystals allow. A relaxation has settled once its forces are under 0.12 eV/Å and the next step promises under 0.03 eV, or once they are under 0.35 eV/Å and two steps have gained under 0.03 eV.", "check_against_measurements": {"summary": "This method failed its comparison with measurements on such contacts. Against published hole barriers of 38 contacts on bare or terminated diamond, it was 0.62 eV off (root mean square), and 0.31 eV too high on average. The difference between two contacts or terminations was 0.66 eV off, which ties with the 0.67 eV of predicting none. Compounds and interface energies are unchecked. That comparison came before terminated faces were made to keep their order, and a rerun of most of those cases was no better. The calculated gap is 5.30 eV, against a measured 5.47 (as quoted by Baumann and Nemanich, Journal of Applied Physics 83, 2072, 1998). So these values are this method's, and aren't known to be a real contact's.", "properties": {}}, "notes": ["with one cell, the barrier is that of the arrangement found, and another search could give a different one", "every interface is clean and at 0 K; the search lets the outer 3 to 4 Å of each crystal mix, which for a reactive metal can take up most or all of the contact, as that may be only 11 Å thick", "the search is short and can miss the lowest arrangement, and the barriers have no image lowering or band bending", "the k-mesh is shifted to leave out the zone's centre, so states at a band's very edge aren't sampled; a negative barrier means that the Fermi level lies in the band, and its size is rough", "VASP supplied the band edges' small steps from the k-mesh to the true extrema, and the spin–orbit shift", "each face has one terminating atom for each of its outer atoms, and the search favoured arrangements that keep that layer on it under the contact"], "electron_barrier_eV": 3.42, "hole_barrier_eV": 1.88, "hse06_band_gap_eV": 5.3, "interface_energy_J_per_m2": 3.64, "interface_energy_with_no_reservoir_J_per_m2": 3.64, "values_are": "means over the cells", "cells_without_a_result": 0, "barrier_standard_error_eV": 0.17, "barrier_standard_error_is": "from the 0.17 eV by which such a contact's cells usually scatter", "chemical_potentials_against_the_elements_eV": {"C": 0.0, "Pb": 0.0}, "cells": [{"contact_face": "(100)", "contact_strains_percent": [0.8, 0.8], "area_angstrom2": 25.4, "formula": "C80N8Pb12", "electron_barrier_eV": 3.42, "hole_barrier_eV": 1.88, "interface_energy_J_per_m2": 3.64, "k_mesh": [6, 6, 1], "largest_force_eV_per_angstrom": 0.28, "relaxation_settled": true, "thickest_mixed_layer_angstrom": 0.0, "contact_atoms": 12, "contact_atoms_over_3.6_angstrom_from_the_semiconductors": 8, "structure_from_the_learned_potential": {"lattice_angstrom": [[5.035, 0.0, 0.0], [0.0, 5.035, 0.0], [2.519, 1.262, 35.317]], "species": ["Pb", "Pb", "Pb", "Pb", "N", "N", "N", "N", "C", "C", "C", "C", "C", "C", "C", "C", "C", "C", "C", "C", "C", "C", "C", "C", "C", "C", "C", "C", "C", "C", "C", "C", "C", "C", "C", "C", "C", "C", "C", "C", "C", "C", "C", "C", "C", "C", "C", "C", "C", "C", "C", "C", "C", "C", "C", "C", "C", "C", "C", "C", "C", "C", "C", "C", "C", "C", "C", "C", "C", "C", "C", "C", "C", "C", "C", "C", "C", "C", "C", "C", "C", "C", "C", "C", "C", "C", "C", "C", "N", "N", "N", "N", "Pb", "Pb", "Pb", "Pb", "Pb", "Pb", "Pb", "Pb"], "cartesian_positions_angstrom": [[2.51, 1.249, -13.558], [5.028, 3.767, -13.558], [5.032, 1.258, -10.832], [2.515, 3.776, -10.832], [3.763, 1.262, -8.838], [1.246, 3.777, -8.837], [1.275, 1.262, -8.838], [3.794, 3.778, -8.838], [3.777, 2.52, -8.026], [1.262, 5.038, -8.03], [3.777, 0.002, -8.029], [1.261, 2.519, -8.025], [0.001, 5.034, -7.114], [2.52, 5.037, -7.11], [0.001, 2.52, -7.109], [2.52, 2.515, -7.107], [5.037, 3.778, -6.23], [2.518, 1.257, -6.226], [5.036, 1.257, -6.232], [2.519, 3.777, -6.229], [1.258, 1.259, -5.337], [3.779, 3.777, -5.338], [1.259, 3.776, -5.337], [3.778, 1.26, -5.337], [3.777, 5.036, -4.45], [3.776, 2.518, -4.449], [1.259, 5.035, -4.449], [1.259, 2.517, -4.448], [2.518, 2.518, -3.561], [2.518, 0.0, -3.561], [0.0, 2.518, -3.561], [0.0, 0.0, -3.561], [2.518, 3.777, -2.67], [2.518, 1.259, -2.67], [0.0, 3.777, -2.67], [0.0, 1.259, -2.67], [3.777, 1.259, -1.78], [3.777, 3.777, -1.78], [1.259, 1.259, -1.78], [1.259, 3.777, -1.78], [3.777, 2.518, -0.89], [3.777, 5.036, -0.89], [1.259, 2.518, -0.89], [1.259, 5.036, -0.89], [0.0, 0.0, 0.0], [0.0, 2.518, 0.0], [2.518, 0.0, 0.0], [2.518, 2.518, 0.0], [0.0, 1.259, 0.89], [0.0, 3.777, 0.89], [2.518, 1.259, 0.89], [2.518, 3.777, 0.89], [1.259, 3.777, 1.78], [1.259, 1.259, 1.78], [3.777, 3.777, 1.78], [3.777, 1.259, 1.78], [1.259, 0.0, 2.67], [1.259, 2.518, 2.67], [3.777, 0.0, 2.67], [3.777, 2.518, 2.67], [2.518, 2.518, 3.561], [2.518, 0.0, 3.561], [5.036, 2.518, 3.561], [5.036, 0.0, 3.561], [0.0, 1.259, 4.449], [2.517, 3.777, 4.45], [2.52, 1.259, 4.449], [0.0, 3.776, 4.449], [3.778, 1.258, 5.338], [1.258, 3.777, 5.339], [1.26, 1.26, 5.336], [3.777, 3.776, 5.337], [3.774, -0.001, 6.226], [1.26, 2.517, 6.226], [3.775, 2.517, 6.226], [1.259, 5.037, 6.225], [-0.001, 2.519, 7.117], [2.516, 5.035, 7.12], [-0.002, 5.034, 7.115], [2.518, 2.516, 7.118], [-0.002, 1.257, 7.995], [2.515, 1.26, 8.001], [5.032, 3.779, 7.998], [2.516, 3.774, 7.999], [1.254, 1.257, 8.917], [3.776, 1.256, 8.915], [3.774, 3.774, 8.917], [1.256, 3.775, 8.916], [1.24, -0.002, 9.724], [3.758, 2.514, 9.724], [1.273, 2.517, 9.725], [3.79, -0.002, 9.725], [5.029, 2.513, 11.718], [2.511, -0.005, 11.718], [2.511, 2.507, 14.425], [5.028, 5.025, 14.425], [2.506, 5.033, 16.809], [5.024, 2.516, 16.809], [5.025, 5.036, 19.376], [2.507, 2.518, 19.376]]}, "structure_relaxed_in_r2scan": {"lattice_angstrom": [[5.035, 0.0, 0.0], [0.0, 5.035, 0.0], [2.516, 1.262, 35.368]], "species": ["Pb", "Pb", "Pb", "Pb", "N", "N", "N", "N", "C", "C", "C", "C", "C", "C", "C", "C", "C", "C", "C", "C", "C", "C", "C", "C", "C", "C", "C", "C", "C", "C", "C", "C", "C", "C", "C", "C", "C", "C", "C", "C", "C", "C", "C", "C", "C", "C", "C", "C", "C", "C", "C", "C", "C", "C", "C", "C", "C", "C", "C", "C", "C", "C", "C", "C", "C", "C", "C", "C", "C", "C", "C", "C", "C", "C", "C", "C", "C", "C", "C", "C", "C", "C", "C", "C", "C", "C", "C", "C", "N", "N", "N", "N", "Pb", "Pb", "Pb", "Pb", "Pb", "Pb", "Pb", "Pb"], "cartesian_positions_angstrom": [[2.518, 1.253, -13.57], [5.036, 3.772, -13.57], [5.036, 1.256, -10.911], [2.518, 3.774, -10.914], [3.755, 1.256, -8.847], [1.238, 3.777, -8.852], [1.281, 1.262, -8.846], [3.799, 3.776, -8.852], [3.776, 2.518, -8.046], [1.261, 5.035, -8.046], [3.777, -0.004, -8.043], [1.258, 2.521, -8.041], [0.002, 5.035, -7.121], [2.518, 5.039, -7.119], [-0.003, 2.519, -7.12], [2.518, 2.512, -7.12], [5.036, 3.777, -6.238], [2.518, 1.258, -6.231], [5.036, 1.259, -6.236], [2.517, 3.776, -6.239], [1.26, 1.257, -5.337], [3.779, 3.778, -5.342], [1.256, 3.776, -5.342], [3.776, 1.261, -5.338], [3.776, 5.036, -4.456], [3.777, 2.521, -4.455], [1.26, 5.033, -4.454], [1.259, 2.518, -4.455], [2.518, 2.518, -3.561], [2.518, 0.0, -3.561], [0.0, 2.518, -3.561], [0.0, 0.0, -3.561], [2.518, 3.777, -2.67], [2.518, 1.259, -2.67], [0.0, 3.777, -2.67], [0.0, 1.259, -2.67], [3.777, 1.259, -1.78], [3.777, 3.777, -1.78], [1.259, 1.259, -1.78], [1.259, 3.777, -1.78], [3.777, 2.518, -0.89], [3.777, 5.036, -0.89], [1.259, 2.518, -0.89], [1.259, 5.036, -0.89], [0.0, 0.0, 0.0], [0.0, 2.518, 0.0], [2.518, 0.0, 0.0], [2.518, 2.518, 0.0], [0.0, 1.259, 0.89], [0.0, 3.777, 0.89], [2.518, 1.259, 0.89], [2.518, 3.777, 0.89], [1.259, 3.777, 1.78], [1.259, 1.259, 1.78], [3.777, 3.777, 1.78], [3.777, 1.259, 1.78], [1.259, 0.0, 2.67], [1.259, 2.518, 2.67], [3.777, 0.0, 2.67], [3.777, 2.518, 2.67], [2.518, 2.518, 3.561], [2.518, 0.0, 3.561], [5.036, 2.518, 3.561], [5.036, 0.0, 3.561], [0.002, 1.257, 4.448], [2.515, 3.775, 4.447], [2.517, 1.26, 4.449], [0.001, 3.778, 4.447], [3.778, 1.259, 5.34], [1.258, 3.776, 5.342], [1.259, 1.258, 5.343], [3.776, 3.777, 5.336], [3.774, -0.001, 6.225], [1.258, 2.518, 6.228], [3.778, 2.52, 6.225], [1.261, 5.034, 6.23], [-0.001, 2.518, 7.124], [2.519, 5.034, 7.127], [-0.002, 5.034, 7.124], [2.519, 2.516, 7.124], [0.0, 1.261, 8.004], [2.516, 1.256, 8.006], [5.037, 3.774, 8.007], [2.519, 3.776, 8.006], [1.258, 1.254, 8.929], [3.776, 1.256, 8.926], [3.778, 3.773, 8.929], [1.261, 3.773, 8.93], [1.235, -0.004, 9.737], [3.757, 2.514, 9.735], [1.279, 2.513, 9.736], [3.801, -0.002, 9.735], [5.035, 2.514, 11.799], [2.518, -0.004, 11.798], [2.517, 2.513, 14.459], [5.034, 5.031, 14.459], [2.515, 5.032, 16.771], [5.032, 2.514, 16.771], [5.033, 5.035, 19.486], [2.515, 2.518, 19.486]]}}], "run_times": ["structure search with the learned potential PET-MAD (100 atoms): 575 s on 16 vCPUs (Intel Xeon).", "r²SCAN relaxation in our DFT code (100 atoms): 139 s on 16 vCPUs (AMD EPYC).", "r²SCAN single point in our DFT code (100 atoms): 134 s on 16 vCPUs (AMD EPYC)."]}